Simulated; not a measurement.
{"formula": "BaPdSb3", "space_group": "Cmcm", "property": "electric field gradients and quadrupole couplings", "method": {"name": "r²SCAN+rVV10", "program": "our DFT code", "known_error": "In our tests on 74 crystals, 83 quadrupole couplings of various elements lay typically 10% from the measured ones, and within 25% four times in five, though small ones can be far off."}, "notes": ["The gradients are for atoms at rest. Vzz is the tensor's principal value of largest size. A coupling is the size of eQVzz/h, for the isotope's tabulated quadrupole moment Q (Stone, IAEA, INDC(NDS)-0833, 2021). A site's number counts its element's sites in the structure's order.", "Spin–orbit coupling is left out, which can move the gradients at and beside Sb. In our tests it moved some heavy elements' by next to nothing, and Bi's in Bi₂Se₃ by over half.", "The gradient at Pd is what is left of large parts that cancel. In our repeats of gradients over 0.3 × 10²¹ V/m² that passed our other checks, our DFT code's and VASP's sizes differed by over a quarter at 3 of 36 sites of Pd and 12 of 55 of Pt."], "caution": "Some of these results are doubtful; see the notes after them.", "values": {"sites": {"Ba": {"Vzz_1e21_V_per_m2": -4.17, "asymmetry": 0.29, "isotope": "137Ba", "quadrupole_coupling_size_MHz": 23.8, "highest_NQR_line_MHz": 12.1}, "Pd": {"Vzz_1e21_V_per_m2": -3.66, "asymmetry": 0.68, "isotope": "105Pd", "quadrupole_coupling_size_MHz": 58.4, "highest_NQR_line_MHz": 16.3}, "Sb1": {"Vzz_1e21_V_per_m2": -30.7, "asymmetry": 0.29, "Vzz_axis": "along b (towards a neighbouring Pd)", "isotope": "121Sb", "quadrupole_coupling_size_MHz": 403, "highest_NQR_line_MHz": 119}, "Sb2": {"Vzz_1e21_V_per_m2": -25.2, "asymmetry": 0.12, "Vzz_axis": "at 54° to its shortest bond (to Pd)", "isotope": "121Sb", "quadrupole_coupling_size_MHz": 331, "highest_NQR_line_MHz": 99.1}}}, "structure": {"cell": {"a": 7.613, "b": 10.183, "c": 7.234}, "sites": [["Ba", "4c", 0, 0.2363, 0.25], ["Pd", "4c", 0, 0.6128, 0.25], ["Sb", "4c", 0, 0.8782, 0.25], ["Sb", "8e", 0.2826, 0, 0]], "relaxed_in": "r²SCAN+rVV10", "starting_structure": "a calculated one from the Alexandria database"}, "ground_state": {"method": "r²SCAN+rVV10", "program": "our DFT code", "energy_above_hull_meV_per_atom": 62, "magnetic_order": "none"}, "notes_on_the_results": {"notes": ["By Löwdin's projections, Sb1's p orbital along the axis of Vzz holds 1.31 electrons, and the two across it 0.99 each on average; Sb2's p orbital along the axis of Vzz holds 1.32 electrons, and the two across it 1.03 each on average. These counts move charge from anions to cations, so they compare only between sites with like neighbours, and to about 0.03 electron. In our tests such counts followed large changes of a gradient, but not always those of about 10%.", "At Ba and Pd, a coarser mesh of k-points may change the gradient by up to a quarter, or by 0.04 × 10²¹ V/m² where it is small."]}, "run_times": {"this_property": ["Our DFT code, r²SCAN+rVV10 single point with electric field gradients, 2 runs (10 atoms): 22 s (700 k-points) and 29 s (1,452 k-points) on 16 vCPUs (AMD EPYC).", "Our DFT code, r²SCAN+rVV10 single point (10 atoms, 360 k-points): 17 s on 16 vCPUs (AMD EPYC).", "Together these used 18 vCPU-minutes."]}}